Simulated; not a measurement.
{"formula": "Rb4Ce3TbS8", "space_group": "R-3m", "property": "refractive index and optical absorption", "method": {"name": "r²SCAN+rVV10 by independent particles, moved to HSE06's gap, without excitons, local fields, phonons or spin–orbit coupling", "program": "our DFT code", "known_error": "We have no test on magnets or with 4f electrons held in the core, and in our tests on 54 other crystals with direct gaps over 1.2 eV, it missed the refractive index measured below the gap by 3% on average."}, "notes": ["Spin–orbit coupling, which is left out, splits a partly filled f shell, and may change the gap and this spectrum markedly.", "The onsets share the error of HSE06's gap. We have no test on such magnets, and in our tests on 44 magnetic insulators of 3d metals HSE06 missed the measured gap by 0.7 eV on average.", "The remaining notes are on the crystal's structure and ground state.", "Tb is calculated as trivalent, with its 4f electrons held in the core, so their moment and levels are left out. Its PAW file is pslibrary's, regenerated with an added f projector that was set by agreement with VASP.", "r²SCAN leaves the 4f electron of trivalent Ce at the Fermi level, which can make an insulator a metal. A partly filled 4f shell has several states in r²SCAN, and a calculation can end in one that is up to 0.1 eV per atom above the lowest.", "r²SCAN+rVV10 can choose the wrong magnetic order, or give one to a crystal that really has none."], "caution": "Some of these results are doubtful; see the notes after them.", "values": {"refractive_index_at_long_wavelengths": 2.01, "electronic_permittivity": 4.02, "refractive_index_at_589_nm": 2.06, "refractive_index_at_589_nm_by_polarisation": {"across c": 2.1, "along c": 1.99}, "birefringence_at_long_wavelengths": 0.09, "birefringence_at_589_nm": 0.106, "abbe_number": 22, "onset_of_direct_absorption_at_1_per_μm_eV": 2.99, "onset_above_band_gap_eV": 0.11, "onset_of_direct_absorption_at_10_per_μm_eV": 5.31, "direct_absorption_at_589_nm_per_μm": 0, "efficiency_of_an_ideal_solar_cell_0.5_μm_thick_by_direct_absorption_percent": 4.1}, "structure": {"cell": {"a": 8.395, "c": 22.815}, "sites": [["Rb", "3a", 0, 0, 0], ["Rb", "9e", 0.5, 0, 0], ["Ce", "9d", 0.5, 0, 0.5], ["Tb", "3b", 0, 0, 0.5], ["S", "6c", 0, 0, 0.2333], ["S", "18h", 0.1624, 0.8376, 0.5658]], "relaxed_in": "r²SCAN+rVV10", "starting_structure": "a calculated one from the Alexandria database"}, "ground_state": {"method": "r²SCAN+rVV10", "program": "our DFT code", "energy_above_hull_meV_per_atom": 4, "magnetic_order_without_the_4f_moments_of_Tb": "antiferromagnetic", "kind_of_order_is_decided_in_this_method": false}, "notes_on_the_results": {"notes": ["Every transition is moved up by 2.08 eV, which makes the least direct gap 2.88 eV, as in HSE06. That is also its band gap. The calculated cell, of 32 atoms, is nearly 8 copies of a smaller one, whose bands it folds together, so the least direct gap here may be an indirect gap of that smaller cell.", "The transition across r²SCAN+rVV10's least direct gap is forbidden or nearly so: its Kane energy 2|p|²/m is under 0.01 eV. The first transition at that point whose mean Kane energy is 1 eV or more lies 2.31 eV higher.", "Some polarisation reaches 1 per μm at 2.96 eV, and at 3.48 eV all of them do, a spread of 0.52 eV. By axis, it is first reached at 2.97 eV across c and 3.48 eV along c.", "Up to 10 eV, the mean ε₂, smoothed by 0.1 eV, has peaks of 0.30 at 3.2 eV, 5.4 at 6.1 eV and 7.1 at 8.8 eV.", "Sunlight (AM1.5G) offers 2.6 mA/cm² above the band gap of 2.88 eV, of which a film 500 nm thick on a mirror, with no reflection at its front, absorbs 1.8. With only the radiative loss of a perfect absorber with that gap, a film's efficiency would be 4.1%. That is as uncertain as the absorption near the edge.", "The shift exceeds the gap that it corrects, so the strength of the absorption near the edge is uncertain. Where that absorption is strong, the index is uncertain too, even at long wavelengths. In a magnet one shift for all transitions is crude, and those within an ion's own shell, which colour many such crystals, are missing. The 4f electrons of Tb are held in the core, so every transition from or to them is missing, and the real crystal can absorb light below these onsets. r²SCAN+rVV10 misplaces the f levels of Ce, so the transitions from or to them are unreliable.", "The remaining notes are on the crystal's structure and ground state.", "The magnetic order is undecided, since the states that were compared may fill their orbitals differently.", "Beside the open 4f shell of trivalent Ce, the gap in r²SCAN+rVV10 usually opens at the 4f levels, and one of this size was typically a third of HSE06's in our tests."]}, "run_times": {"this_property": ["Our DFT code, HSE06 single point with band energies (32 atoms, 8 k-points, bands at 4 k-points, spin-polarised): 19 min on 32 vCPUs (AMD EPYC).", "Our DFT code, r²SCAN+rVV10 single point with independent-particle optics, 2 runs (32 atoms, 48 k-points, spin-polarised): 9.6 min (1 k-point for the optics, 132 empty bands) and 2.4 h (245 empty bands, k·p interpolation between the k-points) on 16 vCPUs (Intel Xeon).", "Together these used 51 vCPU-hours."]}}